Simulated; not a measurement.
{"formula": "LuNiSb", "space_group": "F-43m", "property": "Mössbauer parameters", "of": {"nucleus": "121Sb"}, "method": {"name": "r²SCAN", "program": "dft", "known_error": "In our tests its isomer shifts missed 16 measured ones by 0.5 mm/s on average, and its quadrupole couplings missed 83 measured ones of various elements, three of them Sb's, by 10% in the median."}, "notes": ["The parameters are for atoms at rest. Velocities are for the γ ray of 37.13 keV.", "The isomer shift is against InSb, from the density at the nucleus by a straight line that is fitted to the measured shifts of 16 sites. In our tests that line put InSb itself at +0.47 mm/s, and not at zero. How well it ranks similar crystals hasn't been tested.", "The values leave out spin–orbit coupling."], "caution": "The crystal's structure or ground state is in some doubt; see the notes after the results.", "values": {"sites": {"Sb": {"isomer_shift_mm_per_s": 2.46, "quadrupole_coupling_mm_per_s": 0}}}, "structure": {"cell": {"a": 6.225}, "sites": [["Lu", "4a", 0, 0, 0], ["Ni", "4c", 0.25, 0.25, 0.25], ["Sb", "4b", 0.5, 0.5, 0.5]], "relaxed_in": "r²SCAN", "starting_structure": "a measured one from the Crystallography Open Database"}, "ground_state": {"method": "r²SCAN", "program": "dft", "energy_above_hull_meV_per_atom": 0, "magnetic_order": "none"}, "notes_on_the_results": {"notes": ["By Löwdin's projections, Sb's valence shell holds 1.45 s and 3.79 p electrons. These counts move charge from anions to cations, so they compare only between sites with like neighbours, and to about 0.03 electron. In a few test crystals an s electron was worth about −19 mm/s of shift, and a p electron +1.", "The remaining notes are on the crystal's structure and ground state.", "Without spin–orbit coupling, a narrow gap in r²SCAN of a compound of Sb, Te, Hg or Tl can be too wide as well as too narrow."]}, "run_times": {"this_property": ["r²SCAN single point with electric field gradients (3 atoms, 9×9×9 k-mesh): 6 s on 4 vCPUs (AMD EPYC).", "r²SCAN single point (3 atoms, 9×9×9 k-mesh): 6 s on 4 vCPUs (AMD EPYC).", "Together these used 48 vCPU-seconds."]}}